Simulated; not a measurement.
{"formula": "KLiZnP2O7", "space_group": "Pmc2_1", "property": "orbital make-up of the electronic states", "method": {"name": "r²SCAN, with Löwdin's projections of the states", "program": "our DFT code", "known_error": "In our tests on 61 crystals, our DFT code and VASP agreed within 0.05 eV on a centre and 1 point on a share nine times in ten, but another choice of orbitals often changes a share by 10 to 60% of itself, and typically moves a centre by 0.1 eV, or by 0.3 for an early metal's d and 0.7 for a metal's p."}, "notes": ["Our DFT code projects the states on free atoms' orbitals, made orthogonal by Löwdin's method, and our own script averages over energy, so counts and shares are approximate.", "A shell's centre is the mean energy of the middle 80% of its filled states, over all its element's atoms, and its marks are the means around their 10% and 90% points. Its count includes its share of the bonds, so a formally empty shell has one too.", "What a shell has below the lowest energy that is counted, as in the 2s bands of N, O and F, is left out, so its count can be short.", "In our tests against measurement (in arXiv:1505.05245 and arXiv:2007.11150), r²SCAN put the d states of Zn and Cd 1.6 to 3.2 eV too high.", "Energies are from the valence-band top, and states are counted down to −12 eV, or −17 for K 3p and Zn 3d. A shell may have gaps between its marks, so its centre is a mean and needn't be a level. Weight in a distant band can pull a mark far out, and the centre too.", "The shares of the highest filled and the lowest empty state are means over any states that are degenerate with them. Those within 0.3 eV can differ, since a flatter band nearby can outweigh that state.", "The remaining notes are on the crystal's structure and ground state.", "The gap in r²SCAN is typically 20 to 30% too narrow, by our tests."], "caution": "Some of these results are doubtful; see the notes after them.", "values": {"filled_shells": {"K 3p": {"electrons_per_atom": 6.0, "centre_eV": -11.3, "lower_mark_eV": -11.4, "upper_mark_eV": -11.2}, "Zn 3d": {"electrons_per_atom": 9.9, "centre_eV": -3.89, "lower_mark_eV": -5.5, "upper_mark_eV": -1.7}, "P 3p": {"electrons_per_atom": 1.1, "centre_eV": -5.04, "lower_mark_eV": -8.4, "upper_mark_eV": -2.2}, "O 2p": {"electrons_per_atom": 5.1, "centre_eV": -2.74, "lower_mark_eV": -6.4, "upper_mark_eV": -0.5}}, "shares_within_0.3_eV_of_the_valence_band_top_percent": {"O 2p": 93, "Zn 3d": 5, "the rest": 1}, "shares_within_0.3_eV_of_the_conduction_band_bottom_percent": {"O 2p": 5, "P 3p": 1, "the rest": 94}, "shares_of_the_highest_filled_state_percent": {"O 2p": 93, "Zn 3d": 6, "the rest": 1}, "shares_of_the_lowest_empty_state_percent": {"O 2p": 4, "the rest": 96}}, "structure": {"cell": {"a": 12.424, "b": 5.054, "c": 10.24}, "sites": [["K", "2a", 0, 0.0097, 0], ["K", "2b", 0.5, 0.5075, 0.2757], ["Li", "4c", 0.2509, 0.4632, 0.9868], ["Zn", "4c", 0.2493, 0.0387, 0.2835], ["P", "4c", 0.1174, 0.4733, 0.7304], ["P", "4c", 0.3825, 0.0307, 0.5359], ["O", "2a", 0, 0.4493, 0.2879], ["O", "2b", 0.5, 0.0592, 0.9835], ["O", "4c", 0.1245, 0.172, 0.7423], ["O", "4c", 0.1265, 0.4252, 0.0934], ["O", "4c", 0.1951, 0.391, 0.3256], ["O", "4c", 0.3057, 0.1173, 0.9443], ["O", "4c", 0.3747, 0.078, 0.1749], ["O", "4c", 0.3735, 0.3259, 0.5269]], "relaxed_in": "r²SCAN", "starting_structure": "a calculated one from the Materials Project"}, "ground_state": {"method": "r²SCAN", "program": "our DFT code", "energy_above_hull_meV_per_atom": 0, "magnetic_order": "none"}, "notes_on_the_results": {"notes": ["The highest energy at which K 3p holds most of the states is −11.22 eV, and the next band begins 1.40 eV above that.", "The rest of the states lies in shells that aren't named, such as most elements' outer s, or in no orbital, as between the atoms. At the conduction-band bottom it is so large that the named shells are a poor description. Most metals' empty p shells aren't projected on, so their neighbours' counts and shares take in part of that weight."]}, "run_times": {"this_property": ["Our DFT code, r²SCAN single point with density of states (48 atoms, 45 k-points, 330-point k-mesh for the density of states): 2.8 min on 16 vCPUs (AMD EPYC)."]}}